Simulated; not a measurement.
{"formula": "BiInS2", "space_group": "P2_1/m", "property": "relaxed structure and formation energy", "method": {"name": "r²SCAN+rVV10", "program": "dft", "known_error": "On compounds with a large volume per atom in our tests, it missed measured formation enthalpies by 0.06 eV per atom and volumes by 1.7% on average. Its competing phases and elements may have used any of our builds. Put on one zero, their energies agreed within 0.13 meV per atom in nine of ten, but about one magnetic run in fifty ended in another state."}, "notes": ["The hull is built from a list of measured and predicted phases of these elements, in the same method. Most of those were relaxed by a learned potential and then loosely by DFT, which in a few left the potential's cell as it was.", "Without spin–orbit coupling, which lowers free atoms of Tl, Pb, Bi and Po, the cohesive energy is too high.", "A label such as S1 counts that element's sites, in the structure's order.", "The formation energy is relative to rhombohedral Bi, fcc In and orthorhombic S₈."], "caution": "Some of these results are doubtful; see the notes after them.", "values": {"formation_energy_eV_per_atom": -0.558, "energy_above_hull_meV_per_atom": 23, "cohesive_energy_eV_per_atom": 3.39, "band_gap_eV": 0.0, "states_at_fermi_level_per_eV_per_atom": 0.01, "unenhanced_sommerfeld_coefficient_mJ_per_K2_per_mol_of_atoms": 0.02, "density_g_per_cm3": 6.1, "volume_Å3_per_atom": 26.39, "magnetic_order": "none", "formation_energy_with_spin_orbit_eV_per_atom": -0.536, "band_gap_with_spin_orbit_eV": 0.0, "states_at_fermi_level_with_spin_orbit_per_eV_per_atom": 0.03, "dimensions_of_bonding": 3, "is_polar": false, "nearest_neighbours_Å": {"In–S": 2.56, "Bi–S": 2.68}, "neighbours": {"Bi": "2 S at 2.68 and 2.98 Å and 2 Bi at 3.05 Å [2 more S at 4.09 Å]", "In": "6 S at 2.56 to 2.70 Å [InS₆ octahedron, angles 83 to 99°]", "S1": "3 In (1 at 2.58 and 2 at 2.64 Å) and 1 Bi at 2.98 Å", "S2": "3 In (1 at 2.56 and 2 at 2.70 Å) and 1 Bi at 2.68 Å"}, "shortest_distances_of_other_pairs_Å": {"In–In": 3.64}, "lowest_mixture_of_other_formulas": [{"formula": "Bi3In4S10", "space_group": "P1", "share_of_atoms": 0.531, "formation_energy_eV_per_atom": -0.64, "structure_is_from": "the Materials Project"}, {"formula": "In2S3", "space_group": "I4_1/amd", "share_of_atoms": 0.312, "formation_energy_eV_per_atom": -0.772, "structure_is_from": "the Materials Project"}, {"formula": "Bi", "share_of_atoms": 0.156}], "energy_above_that_mixture_meV_per_atom": 23}, "structure": {"cell": {"a": 6.354, "b": 4.013, "c": 8.981, "beta": 112.83}, "sites": [["Bi", "2e", 0.19, 0.25, 0.019], ["In", "2e", 0.7525, 0.25, 0.482], ["S", "2e", 0.1729, 0.25, 0.6822], ["S", "2e", 0.3162, 0.25, 0.3408]], "relaxed_in": "r²SCAN+rVV10", "before_relaxation": {"source": "a calculated one from the Alexandria database", "space_group": "P2_1/m", "cell": {"a": 6.624, "b": 3.901, "c": 8.75, "beta": 105.04}, "sites": [["Bi", "2e", 0.1929, 0.25, 0.0024], ["In", "2e", 0.7482, 0.25, 0.4909], ["S", "2e", 0.1338, 0.25, 0.6744], ["S", "2e", 0.3504, 0.25, 0.335]]}}, "notes_on_the_results": {"notes": ["DFT reaches this structure both by itself and after a learned potential has taken the relaxation's first steps. No distortion of lower symmetry was looked for, except any that an order of spins or orbitals brings, so the crystal may be unstable against one.", "The values with spin–orbit coupling rest on a further run, with no atom moved. All the others leave it out. In our tests on four compounds of Pb, formation energies lay 0.12 eV per atom below measured enthalpies on average without the coupling, and 0.03 below with it. The coupling's change in the states at the Fermi level is only rough, above all near a band's edge, since its tetrahedra aren't corrected for the bands' curvature. The states vary steeply with energy near the Fermi level, so their average can be far from the density at that level itself.", "The states at the Fermi level are averaged over about 0.1 eV. The mesh of k-points doesn't resolve so few, so they and the Sommerfeld coefficient are only rough.", "Through its 6 S, In shares edges with 6 In. That count leaves out Bi.", "Another structure of this formula, one from Alexandria in space group P2_1/m too, with much the same sites, lies 6 meV per atom above the crystal.", "No moments survive from a start with parallel spins.", "Any gap is under 0.05 eV, as the valence and conduction bands touch or nearly do.", "With spin–orbit coupling it has no gap, as the valence and conduction bands overlap by at least 0.32 eV. Without it there is none, as they touch.", "Its bands, in r²SCAN+rVV10, touch or overlap only slightly, and that functional can close a real gap."]}, "run_times": {"relaxation_and_ground_state": ["The learned potential PET-MAD, first guess at the structure, which DFT may not use (8 atoms): 11 s on 4 vCPUs (Intel Xeon).", "r²SCAN+rVV10 single point, 3 runs (8 atoms): from 8 s (180 k-points) to 12 s (50 k-points, spin-polarised) on 4 vCPUs (Intel Xeon), summing to 31 s.", "r²SCAN+rVV10 relaxation, 3 runs (8 atoms): from 9 s (50 k-points, 2 steps) to 33 s (72 k-points, 9 steps) on 4 vCPUs (Intel Xeon), summing to 64 s.", "r²SCAN+rVV10 single point with band energies, 2 runs (8 atoms, 120 k-points): 9 s (bands at 40 k-points) and 16 s (bands at 200 k-points) on 4 vCPUs (AMD EPYC).", "r²SCAN+rVV10 single point with density of states (8 atoms, 96 k-points, 768-point k-mesh for the density of states): 30 s on 4 vCPUs (Intel Xeon Platinum 8259CL).", "r²SCAN+rVV10+SOC single point with density of states (8 atoms, 96 k-points, 768-point k-mesh for the density of states): 9 s on one H100 GPU.", "r²SCAN+rVV10+SOC single point with band energies (8 atoms, 96 k-points, bands at 13 k-points): 17 s on 4 vCPUs (Intel Xeon 6975P-C).", "Together these used 12 vCPU-minutes and 9 s of an H100."]}}